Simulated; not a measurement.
{"formula": "Mg3RhPd2In3", "space_group": "P-62m", "property": "relaxed structure and formation energy", "method": {"name": "r²SCAN", "program": "dft", "known_error": "On alloys and other crystals with few anions or none in our tests, it missed measured formation enthalpies by 0.05 eV per atom and volumes by 1.5% on average. Its competing phases and elements may have used any of our builds. Put on one zero, their energies agreed within 0.13 meV per atom in nine of ten, but about one magnetic run in fifty ended in another state."}, "notes": ["A learned potential took the relaxation's first steps, and DFT finished it. No distortion of lower symmetry was looked for, except any that an order of spins or orbitals brings, so the crystal may be unstable against one.", "The hull is built from a list of measured and predicted phases of these elements, in the same method. Most of those were relaxed by a learned potential and then loosely by DFT, which in a few left the potential's cell as it was.", "In our tests the cohesive energies of 22 transition metals missed by 0.4 eV per atom on average, and a compound carries its elements' errors in proportion.", "The states at the Fermi level are averaged over about 0.1 eV.", "Our list of phases has no other structure of this formula, so none was compared."], "structure": {"cell": {"a": 7.638, "c": 3.29}, "sites": [["Mg", "3f", 0.3861, 0, 0], ["Rh", "1a", 0, 0, 0], ["Pd", "2d", "1/3", "2/3", 0.5], ["In", "3g", 0.7186, 0, 0.5]], "relaxed_in": "r²SCAN", "before_relaxation": {"source": "a calculated one from the Alexandria database", "space_group": "P-62m", "cell": {"a": 7.741, "c": 3.27}, "sites": [["Mg", "3f", 0.384, 0, 0], ["Rh", "1a", 0, 0, 0], ["Pd", "2d", "1/3", "2/3", 0.5], ["In", "3g", 0.7158, 0, 0.5]]}}, "values": {"formation_energy_eV_per_atom": -0.501, "energy_above_hull_meV_per_atom": 35, "cohesive_energy_eV_per_atom": 3.39, "band_gap_eV": 0.0, "states_at_fermi_level_per_eV_per_atom": 0.37, "unenhanced_sommerfeld_coefficient_mJ_per_K2_per_mol_of_atoms": 0.88, "density_g_per_cm3": 7.32, "volume_Å3_per_atom": 18.47, "magnetic_order": "none", "dimensions_of_bonding": 3, "is_polar": false, "nearest_neighbours_Å": {"Rh–In": 2.71, "Pd–In": 2.77, "Mg–Pd": 2.89}, "neighbours": {"Mg": "4 Pd at 2.89 Å, 1 Rh at 2.95 Å, 6 In (2 at 3.03 and 4 at 3.11 Å) and 2 Mg at 3.29 Å", "Rh": "6 In at 2.71 Å and 3 Mg at 2.95 Å", "Pd": "3 In at 2.77 Å, 6 Mg at 2.89 Å and 2 Pd at 3.29 Å", "In": "2 Rh at 2.71 Å, 2 Pd at 2.77 Å, 6 Mg (2 at 3.03 and 4 at 3.11 Å) and 2 In at 3.29 Å"}, "shortest_distances_of_other_pairs_Å": {"Rh–Rh": 3.29}, "lowest_mixture_of_other_formulas": [{"formula": "MgPd2In2", "space_group": "P-3m1", "share_of_atoms": 0.37, "formation_energy_eV_per_atom": -0.617, "structure_is_from": "Alexandria"}, {"formula": "MgRhIn", "space_group": "P4_2/mmc", "share_of_atoms": 0.333, "formation_energy_eV_per_atom": -0.513, "structure_is_from": "Alexandria"}, {"formula": "Mg2PdIn", "space_group": "P4/mmm", "share_of_atoms": 0.296, "formation_energy_eV_per_atom": -0.461, "structure_is_from": "Alexandria"}], "energy_above_that_mixture_meV_per_atom": 35}, "notes_on_the_results": {"notes": ["The formation energy is relative to hcp Mg, fcc Rh, fcc Pd (ferromagnetic in r²SCAN, unlike the real metal; the moments lower that metal by about 10 meV per Pd atom) and tetragonal In.", "No lower state came from starting with parallel or opposed spins."]}, "run_times": {"relaxation_and_ground_state": ["The learned potential PET-MAD, first guess at the structure, which DFT may not use (9 atoms): 16 s on 4 vCPUs (AMD EPYC).", "r²SCAN single point, 10 runs: from 11 s (9 atoms, 275 k-points, light settings) to 49 s (18 atoms, 150 k-points, spin-polarised, light settings) on 4 vCPUs (AMD EPYC), summing to 3.2 min.", "r²SCAN single point, 2 runs (18 atoms, spin-polarised, light settings): 33 s (216 k-points) and 39 s (198 k-points) on 16 vCPUs (AMD EPYC).", "r²SCAN relaxation (9 atoms, 300 k-points, 6 steps): 26 s on 4 vCPUs (AMD EPYC).", "r²SCAN single point with band energies (9 atoms, 300 k-points, bands at 144 k-points): 13 s on 16 vCPUs (AMD EPYC).", "Together these used 38 vCPU-minutes."]}}